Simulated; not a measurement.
{"formula": "MgGeP2", "space_group": "I-42d", "property": "electric field gradients and quadrupole couplings", "method": {"name": "r²SCAN", "program": "dft", "known_error": "In our tests on 74 crystals, 83 quadrupole couplings of various elements lay typically 10% from the measured ones, and within 25% four times in five, though small ones can be far off."}, "notes": ["The gradients are for atoms at rest. Vzz is the tensor's principal value of largest size. A coupling is the size of eQVzz/h, for the isotope's tabulated quadrupole moment Q (Stone, IAEA, INDC(NDS)-0833, 2021).", "The remaining notes are on the crystal's structure and ground state.", "The gap in r²SCAN is typically 20 to 30% too narrow, by our tests."], "caution": "Some of these results are doubtful; see the notes after them.", "structure": {"cell": {"a": 5.766, "c": 10.611}, "sites": [["Mg", "4a", 0, 0, 0], ["Ge", "4b", 0, 0, 0.5], ["P", "8d", 0.2805, 0.25, 0.125]], "relaxed_in": "r²SCAN", "starting_structure": "a calculated one from the Materials Project"}, "values": {"sites": {"Mg": {"Vzz_1e21_V_per_m2": 1.05, "asymmetry": 0.0, "Vzz_axis": "along c", "isotope": "25Mg", "quadrupole_coupling_size_MHz": 5.06, "highest_NQR_line_MHz": 1.52}, "Ge": {"Vzz_1e21_V_per_m2": 0.5, "asymmetry": 0.0, "isotope": "73Ge", "quadrupole_coupling_size_MHz": 2.37, "highest_NQR_line_MHz": 0.396}, "P": {"Vzz_1e21_V_per_m2": -9.13, "asymmetry": 0.82}}}, "ground_state": {"method": "r²SCAN", "program": "dft", "energy_above_hull_meV_per_atom": 4, "magnetic_order": "none"}, "notes_on_the_results": {"notes": ["Where the asymmetry is near 1, Vzz's sign and axis say little."]}, "run_times": {"this_property": ["r²SCAN single point with electric field gradients (8 atoms, 245 k-points): 10 s on 4 vCPUs (Intel Xeon)."]}}